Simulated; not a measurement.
{"formula": "K3GdNb2O8", "space_group": "P-3m1", "property": "band gap", "method": {"name": "HSE06, without phonons or spin–orbit coupling", "program": "dft", "known_error": "In our tests on 35 oxides of early transition metals to which it gave over 4 eV, HSE06's gap was always wider than the measured one, mostly an edge of absorption, by 1.0 eV on average."}, "notes": ["The least direct gap is taken within one spin.", "HSE06 with spin–orbit coupling isn't set up here for magnets.", "The remaining notes are on the crystal's structure and ground state.", "r²SCAN can choose the wrong magnetic order, or give one to a crystal that really has none."], "caution": "The crystal's structure or ground state is in some doubt; see the notes after the results.", "structure": {"cell": {"a": 6.142, "c": 7.634}, "sites": [["K", "1a", 0, 0, 0], ["K", "2d", "1/3", "2/3", 0.3359], ["Gd", "1b", 0, 0, 0.5], ["Nb", "2d", "1/3", "2/3", 0.7761], ["O", "2d", "1/3", "2/3", 0.0108], ["O", "6i", 0.1708, 0.8292, 0.6828]], "relaxed_in": "r²SCAN", "starting_structure": "a calculated one, made by putting other elements into a structure from the Materials Project or the Crystallography Open Database and relaxing it with the learned potential PET-OMat"}, "values": {"band_gap_eV": 5.85, "gap_type": "indirect", "valence_top_at": "M", "conduction_bottom_at": "Γ", "least_direct_gap_eV": 5.89, "least_direct_gap_at": "Γ", "band_gap_with_spin_orbit_eV": null}, "ground_state": {"method": "r²SCAN", "program": "dft", "energy_above_hull_meV_per_atom": 31, "band_gap_eV": 4.8, "magnetic_order": "ferromagnetic", "kind_of_order_is_decided_in_this_method": false}, "notes_on_the_results": {"notes": ["Both edges belong to the majority spin.", "The remaining notes are on the crystal's structure and ground state.", "The magnetic order is undecided, since the lowest states are too close to rank with confidence.", "The gap depends on the order: in r²SCAN and on the same k-points, another state, with opposed spins and no net moment, has a gap that is 0.09 eV wider."]}, "run_times": {"this_property": ["HSE06 single point with band energies (14 atoms, 18 k-points, bands at 2 k-points, spin-polarised): 28 s on 16 vCPUs (AMD EPYC)."]}}